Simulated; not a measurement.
{"formula": "BaMgO2", "space_group": "Cmcm", "property": "relaxed structure and formation energy", "method": {"name": "r²SCAN", "program": "dft", "known_error": "On oxides and halides in our tests, it missed measured formation enthalpies by 0.07 eV per atom and volumes by 1% on average. Its competing phases and elements may have used any of our builds. Put on one zero, their energies agreed within 0.13 meV per atom in nine of ten, but about one magnetic run in fifty ended in another state."}, "notes": ["A learned potential took the relaxation's first steps, and DFT finished it. No distortion of lower symmetry was looked for, except any that an order of spins or orbitals brings, so the crystal may be unstable against one.", "The hull is built from a list of measured and predicted phases of these elements, in the same method. Most of those were relaxed by a learned potential and then loosely by DFT, which in a few left the potential's cell as it was.", "A label such as O1 counts that element's sites, in the structure's order.", "The formation energy is relative to bcc Ba, hcp Mg and O₂ molecules.", "The gap in r²SCAN is typically 20 to 30% too narrow, by our tests."], "structure": {"cell": {"a": 3.484, "b": 12.075, "c": 5.985}, "sites": [["Ba", "4c", 0, 0.3717, 0.25], ["Mg", "4c", 0, 0.1039, 0.25], ["O", "4a", 0, 0, 0], ["O", "4c", 0, 0.6887, 0.25]], "relaxed_in": "r²SCAN", "before_relaxation": {"source": "a calculated one from the Open Quantum Materials Database", "space_group": "Pnma", "cell": {"a": 5.963, "b": 3.489, "c": 12.023}, "sites": [["Ba", "4c", 0.2457, 0.25, 0.1223], ["Mg", "4c", 0.2539, 0.25, 0.855], ["O", "4c", 0.0052, 0.25, 0.7491], ["O", "4c", 0.2495, 0.25, 0.44]]}}, "values": {"formation_energy_eV_per_atom": -2.794, "energy_above_hull_meV_per_atom": 72, "cohesive_energy_eV_per_atom": 5.15, "band_gap_eV": 3.74, "gap_is_direct": false, "least_direct_gap_eV": 3.86, "density_g_per_cm3": 5.11, "volume_Å3_per_atom": 15.74, "magnetic_order": "none", "dimensions_of_bonding": 3, "is_polar": false, "nearest_neighbours_Å": {"Mg–O": 1.95, "Ba–O": 2.77}, "neighbours": {"Ba": "8 O (4 at 2.77, 2 at 2.81 and 2 at 3.08 Å)", "Mg": "4 O (2 at 1.95 and 2 at 2.02 Å) [MgO₄ tetrahedron, angles 100 to 119°]", "O1": "2 Mg at 1.95 Å (180° apart) and 4 Ba at 2.77 Å", "O2": "2 Mg at 2.02 Å (119° apart) and 4 Ba (2 at 2.81 and 2 at 3.08 Å)"}, "shortest_distances_of_other_pairs_Å": {"Ba–Mg": 3.23, "Ba–Ba": 3.48, "Mg–Mg": 3.48}, "lowest_mixture_of_other_formulas": [{"formula": "BaO", "space_group": "Fm-3m", "share_of_atoms": 0.5, "formation_energy_eV_per_atom": -2.759, "structure_is_from": "the Materials Project"}, {"formula": "MgO", "space_group": "Fm-3m", "share_of_atoms": 0.5, "formation_energy_eV_per_atom": -2.973, "structure_is_from": "the Materials Project"}], "energy_above_that_mixture_meV_per_atom": 72}, "notes_on_the_results": {"notes": ["The crystal's relaxation began in space group Pnma with 16 atoms in the primitive cell, and ended within 0.03 Å of the higher symmetry of space group Cmcm.", "Through its 8 O, Ba shares faces with 2 Ba, edges with 6 Ba and 7 Mg, and corners with 6 Ba and 2 Mg. Through its 4 O, Mg shares edges with 7 Ba, and corners with 2 Ba and 4 Mg (Mg–O–Mg 119 to 180°).", "Another structure of this formula, one from the Materials Project in space group P3_121, lies 17 meV per atom below the crystal. That structure has a formation energy of −2.811 eV per atom and 17.0 Å³ per atom, and is listed with 12 atoms in its primitive cell. On its own mesh of k-points, that structure's gap is 3.8 eV in r²SCAN.", "No moments survive from a start with parallel spins.", "The band gap is indirect, from a point near k = (0.31, 1, 0.03) to the zone-boundary point k = (0, 1, 0). The least direct gap lies at the zone-boundary point k = (0, 1, 0). Here k is in the reciprocal axes of the conventional cell."]}, "run_times": {"relaxation_and_ground_state": ["The learned potential PET-MAD, first guess at the structure, which DFT may not use (16 atoms): 15 s on 4 vCPUs (Intel Xeon).", "r²SCAN single point, 3 runs: from 9 s (8 atoms, 80 k-points, spin-polarised) to 14 s (16 atoms, 48 k-points, spin-polarised) on 4 vCPUs (AMD EPYC), summing to 32 s.", "r²SCAN relaxation, 2 runs: 7 s (8 atoms, 80 k-points, 2 steps) and 21 s (16 atoms, 48 k-points, 6 steps) on 4 vCPUs (AMD EPYC).", "r²SCAN relaxation (16 atoms, 160 k-points, 2 steps): 8 s on 16 vCPUs (AMD EPYC).", "r²SCAN single point with band energies, 2 runs (8 atoms, 80 k-points): 6 s (bands at 11 k-points) and 12 s (bands at 117 k-points) on 4 vCPUs (AMD EPYC).", "Together these used 8.3 vCPU-minutes."]}}